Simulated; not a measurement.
{"property": "core-level binding energies and their shifts (XPS)", "surface": "amorphous Al₂O₃ with 7.2 OH per nm²", "species": "SiMe2(NMe2)2 (bis(dimethylamino)dimethylsilane), adsorbed whole. 1 of its N is bonded to 1 Al of the surface. It accepts 1 hydrogen bond.", "structure_from": "r²SCAN+rVV10 in our DFT code relaxed it, after a search with a learned potential. It's the lowest structure found in which the adsorbate stays whole, and its reactions, which may lead lower, weren't searched for. In that functional it lies at -1.41 eV from the clean slab and the free adsorbate.", "series": ["Core levels after adsorption of SiMe2(NMe2)2 on hydroxylated amorphous oxides, changing the oxide"], "slab": "The slab was cut from a glass that the learned potential PET-MAD-S 1.6 quenched from the melt, and that r²SCAN+rVV10 relaxed to zero stress. Its lower part is held, and carries three split water molecules. That potential placed the water, and annealed the slab, and r²SCAN+rVV10 then chose among several forms. Here its cell has 36 Al, 61 O, 32 H, Si, 6 C and 2 N in all, on 1.11 nm², which makes 0.90 of the added species per nm². This is one patch of 1.1 nm² of one glass, whose sites differ from each other and from other patches'. The clean face is metastable, as a rearranged form of a slab of 111 atoms lies about 1.0 eV lower in r²SCAN+rVV10.", "definition": "A binding energy is the energy that takes one electron out of that atom's core shell, with the other electrons relaxed and the nuclei held, as in the main line of an X-ray photoelectron spectrum (XPS). It counts from the clean face's vacuum level, with the substrate's own lines held where they are on the clean face, as spectra are aligned in practice. A measured spectrum counts from the sample's Fermi level, and so lies several eV lower, so it's the distances between the lines here, the substrate's included, that compare with one. A shift is this line less the other, so that a positive one is a higher binding energy. Its initial-state part is the change in the depth of the shell's Kohn–Sham level without a hole, and its final-state part is the rest, which is negative where the hole is better screened. Satellites, multiplets and vibrations are left out.", "method": "Plane-wave PAW DFT in VASP 6.6.1, in r²SCAN, HSE06 and PBEsol, all on that one structure, with a cutoff of 450 eV, real-space projectors, Gaussian smearing of 0.05 eV, the Γ point, and the Coulomb kernel cut off across the vacuum. The PAW files are Al_GW, O, H, Si_GW, C and N_GW. Each energy is the difference of two self-consistent total energies, with and without the hole (ΔSCF). The hole is spherical and has no spin, and the rest of the core is frozen. The runs have no spin. The electron leaves the slab. Our own classical correction turns the thin slab, with a hole in every cell, into a thick solid with one hole. It treats the hole as a charge in a layered dielectric (after Komsa and Pasquarello, Phys. Rev. Lett. 110, 095505, 2013), whose permittivity is the slab's own answer to a field in r²SCAN. With a hole the bands' fillings are held, with few or no empty bands, so VASP's warnings of too few bands and of their order are expected. The energy is minimised until a step gains under 3 meV, or for at most 16 steps (twice, if those still gain over 30), in PBEsol from the ground state's orbitals, and then in each other functional from the last one's. That aims at the state which grows out of the ground state, though where the hole pulls an empty level down, electrons can drift into it. Charges are Bader's, from critic2, and count the hole's own. They're only a rough guide to a shift, since a hole makes its atom's basin swell, and the border between two atoms of one element moves easily. So a species' gain of Bader electrons overstates what the hole draws from the slab, most of all where its atom is bonded to the surface. A bond here is a distance within about 0.4 Å of the sum of two covalent radii.", "scale": "The calculation gives only differences, so each functional is made to match one measured line of each element, which no shift depends on: Si 2p3/2 at 107.1 eV in SiH4 gas (our estimate from the 107.3 eV that Ozaki et al., 2016 give for Si 2p, which we take for the doublet's centre); N 1s at 405.52 eV in NH3 gas (as given by Jana and Herbert, 2023); C 1s at 290.84 eV in CH4 gas (as given by Wang and Chong, 2025); Al 2p3/2 at 72.7 eV from the Fermi level in aluminium (as given by Preobrajenski et al., 2021), with HSE06 made to match r²SCAN on AlCl3 gas instead; O 1s at 539.9 eV in H2O gas (as given by Ozaki et al., 2016). ", "known_errors": "Our lab check was on OH, water and small molecules on oxides, half of them on TiO₂. r²SCAN missed 14 measured shifts between two lines of one element in one sample by 0.30 eV on average, or 11% of their mean size (HSE06 by 0.31 eV and PBEsol by 0.29 eV), and by 1.1 at most, and had the right sign in 14 of the 14 of 0.2 eV or more. It missed 4 distances between lines of unlike elements by 0.34 eV on average, or 0.16% (HSE06 by 0.26 eV and PBEsol by 0.53 eV), and by 0.5 at most. That met our own marks. It had no case like this one, with such a species on this sort of substrate, so these values' errors may be larger. The scale of Al is set in a metallic crystal, and carries over to other materials less well. On such scales r²SCAN's binding energies of gases were off from measurements by -0.1 to +0.1 eV for Sn, -1.2 to -0.3 eV for Ti, -1.1 to -0.3 eV for Cr, +0.3 to +0.4 eV for Fe and +0.2 to +0.9 eV for Co (at most 0.3%), and no other element was tested. A distance between such a line and another element's has that error too, and shifts between like compounds should be surer. On the molecules by which we chose the PAW files, r²SCAN's shifts differed on average from those of all-electron PySCF, whose whole core relaxes, by 0.18 eV for Si (7%; 6 molecules; 0.11 eV in the final-state part alone), 0.04 eV for N (1%; 8 molecules; 0.02 eV in the final-state part alone), 0.05 eV for C (1%; 10 molecules; 0.03 eV in the final-state part alone), 0.15 eV for Al (6%; 6 molecules; 0.09 eV in the final-state part alone) and 0.03 eV for O (2%; 8 molecules; 0.05 eV in the final-state part alone). In tests on a few insulators and semiconductors, a line moved by 0.03 eV on average and 0.16 at most with the holes twice as far apart, at the same coverage (21 holes, in PBEsol); by 0.03 eV on average and 0.10 at most with a thicker slab (9 holes, in PBEsol); by 0.01 eV on average and 0.08 at most with a finer k-mesh (15 holes, in PBEsol); by 0.03 eV on average and 0.13 at most with a cutoff of 600 eV and exact projectors (9 holes, in r²SCAN). Between our thin slabs of one compound, the distance of the substrate's own lines from each other varies by up to about 0.4 eV (0.7 in SrTiO₃). No shift of a surface species from a free molecule was checked against measurements, and such a one also has the error of the face's vacuum level. The lines are for this coverage, and include the field of the species in the other cells. In three PBEsol tests outside metals, a quarter of the coverage moved a line by 0.14 to 0.37 eV, or 14 to 27% of the species' change to the vacuum level. A line also depends on its structure: bonds 0.02 Å shorter moved one molecule's Hf 4f by 0.22 eV.", "substrate": {"about": "Its own lines are of a hole on one atom near the clean slab's middle, which is only 5 Å under its outermost atoms, moved by their initial-state shifts to the mean of that element's atoms there.", "binding_energy_eV": {"Al 2p3/2": {"r²SCAN": 79.2, "HSE06": 79.16, "PBEsol": 78.93}, "O 1s": {"r²SCAN": 536.03, "HSE06": 535.99, "PBEsol": 536.04}}, "standard_deviation_of_those_atoms'_levels_in_r²SCAN_eV": {"Al": 0.38, "O": 0.44}, "electronic_permittivity_in_the_slab's_middle_in_r²SCAN": 2.8, "change_of_the_vacuum_level_from_the_clean_face's_in_r²SCAN_eV": -1.07}, "lines": [{"line": "Si 2p3/2", "atom": "Si1", "which_is": "Si in SiMe2(NMe2)2, bonded to 2 N and 2 C", "atoms_like_it_with_itself": 1, "bond_lengths_ang": {"N": [1.76, 1.83], "C": [1.84, 1.88]}, "height_over_the_clean_face's_outermost_heavy_atom_ang": 1.0, "binding_energy_eV": {"r²SCAN": 106.93, "HSE06": 106.99, "PBEsol": 106.82}, "shifts": [{"from": "free SiMe2(NMe2)2's Si bonded to 2 N and 2 C", "eV": {"r²SCAN": 0.99, "HSE06": 1.02, "PBEsol": 0.92}, "initial-state_part_in_r²SCAN_eV": 1.82, "final-state_part_in_r²SCAN_eV": -0.83}], "in_r²SCAN": {"bader_charge_without_and_with_the_hole_e": [2.91, 2.3], "species'_gain_of_bader_electrons_with_the_hole": 0.11, "correction_for_the_hole's_images_already_included_eV": 3.15}}, {"line": "N 1s", "atom": "N2", "which_is": "N in SiMe2(NMe2)2, bonded to 2 C and Si, and to Al of the surface", "atoms_like_it_with_itself": 1, "bond_lengths_ang": {"C": [1.5, 1.5], "Si": [1.83], "surface Al": [2.14]}, "height_over_the_clean_face's_outermost_heavy_atom_ang": 0.3, "binding_energy_eV": {"r²SCAN": 405.06, "HSE06": 405.18, "PBEsol": 405.12}, "shifts": [{"from": "free SiMe2(NMe2)2's N bonded to 2 C and Si", "eV": {"r²SCAN": 1.4, "HSE06": 1.5, "PBEsol": 1.31}, "initial-state_part_in_r²SCAN_eV": 2.46, "final-state_part_in_r²SCAN_eV": -1.06}], "in_r²SCAN": {"bader_charge_without_and_with_the_hole_e": [-1.53, -1.33], "species'_gain_of_bader_electrons_with_the_hole": 0.12, "correction_for_the_hole's_images_already_included_eV": 3.08}}, {"line": "C 1s", "atom": "C3", "which_is": "C in SiMe2(NMe2)2, bonded to 3 H and Si", "atoms_like_it_with_itself": 1, "bond_lengths_ang": {"H": [1.09, 1.09, 1.09], "Si": [1.84]}, "height_over_the_clean_face's_outermost_heavy_atom_ang": 0.2, "binding_energy_eV": {"r²SCAN": 289.65, "HSE06": 289.7, "PBEsol": 289.64}, "shifts": [{"from": "free SiMe2(NMe2)2's C bonded to 3 H and Si", "eV": {"r²SCAN": 0.08, "HSE06": 0.11, "PBEsol": 0.01}, "initial-state_part_in_r²SCAN_eV": 0.99, "final-state_part_in_r²SCAN_eV": -0.91}], "in_r²SCAN": {"bader_charge_without_and_with_the_hole_e": [-0.8, -1.44], "species'_gain_of_bader_electrons_with_the_hole": 0.09, "correction_for_the_hole's_images_already_included_eV": 3.06}}, {"line": "C 1s", "atom": "C4", "which_is": "C in SiMe2(NMe2)2, bonded to 3 H and Si", "atoms_like_it_with_itself": 1, "bond_lengths_ang": {"H": [1.09, 1.09, 1.09], "Si": [1.88]}, "height_over_the_clean_face's_outermost_heavy_atom_ang": 2.8, "binding_energy_eV": {"r²SCAN": 290.22, "HSE06": 290.28, "PBEsol": 290.21}, "shifts": [{"from": "free SiMe2(NMe2)2's C bonded to 3 H and Si", "eV": {"r²SCAN": 0.64, "HSE06": 0.68, "PBEsol": 0.58}, "initial-state_part_in_r²SCAN_eV": 1.36, "final-state_part_in_r²SCAN_eV": -0.72}], "in_r²SCAN": {"bader_charge_without_and_with_the_hole_e": [-0.71, -1.37], "species'_gain_of_bader_electrons_with_the_hole": 0.09, "correction_for_the_hole's_images_already_included_eV": 3.33}}, {"line": "N 1s", "atom": "N5", "which_is": "N in SiMe2(NMe2)2, bonded to 2 C and Si", "atoms_like_it_with_itself": 1, "bond_lengths_ang": {"C": [1.47, 1.47], "Si": [1.76]}, "hydrogen_bonds": ["accepted from O, 1.72 Å from the H"], "height_over_the_clean_face's_outermost_heavy_atom_ang": 0.8, "binding_energy_eV": {"r²SCAN": 404.61, "HSE06": 404.66, "PBEsol": 404.7}, "shifts": [{"from": "free SiMe2(NMe2)2's N bonded to 2 C and Si", "eV": {"r²SCAN": 0.96, "HSE06": 0.98, "PBEsol": 0.88}, "initial-state_part_in_r²SCAN_eV": 1.82, "final-state_part_in_r²SCAN_eV": -0.86}], "in_r²SCAN": {"bader_charge_without_and_with_the_hole_e": [-1.49, -1.32], "species'_gain_of_bader_electrons_with_the_hole": 0.11, "correction_for_the_hole's_images_already_included_eV": 3.14}}, {"line": "C 1s", "atom": "C6", "which_is": "C in SiMe2(NMe2)2, bonded to 3 H and N", "atoms_like_it_with_itself": 4, "bond_lengths_ang": {"H": [1.09, 1.09, 1.09], "N": [1.5]}, "height_over_the_clean_face's_outermost_heavy_atom_ang": 0.7, "binding_energy_eV": {"r²SCAN": 291.23, "HSE06": 291.29, "PBEsol": 291.13}, "shifts": [{"from": "free SiMe2(NMe2)2's C bonded to 3 H and N", "eV": {"r²SCAN": 0.19, "HSE06": 0.24, "PBEsol": 0.12}, "initial-state_part_in_r²SCAN_eV": 1.14, "final-state_part_in_r²SCAN_eV": -0.95}], "in_r²SCAN": {"bader_charge_without_and_with_the_hole_e": [0.24, -0.82], "species'_gain_of_bader_electrons_with_the_hole": 0.1, "range_of_the_like_atoms'_initial-state_shifts_from_this_one_eV": [-0.09, 0.11], "correction_for_the_hole's_images_already_included_eV": 3.09}}, {"line": "Al 2p3/2", "atom": "Al7", "which_is": "surface Al bonded to 4 O, and to N of the species", "atoms_like_it_with_itself": 1, "bond_lengths_ang": {"O": [1.82, 1.88, 1.88, 1.98], "species N": [2.14]}, "height_over_the_clean_face's_outermost_heavy_atom_ang": -1.7, "binding_energy_eV": {"r²SCAN": 79.96, "HSE06": 79.95, "PBEsol": 79.65}, "shifts": [{"from": "the substrate's own line", "eV": {"r²SCAN": 0.77, "HSE06": 0.8, "PBEsol": 0.72}, "initial-state_part_in_r²SCAN_eV": 0.79, "final-state_part_in_r²SCAN_eV": -0.02}], "in_r²SCAN": {"bader_charge_without_and_with_the_hole_e": [2.51, 2.88], "correction_for_the_hole's_images_already_included_eV": 2.87}}], "agreement_of_the_functionals": {"shifts_whose_sign_they_agree_on": 6, "shifts_whose_sign_they_disagree_on": 0, "other_shifts_within_0.1_eV_of_zero_in_one_or_more": 1, "their_mean_span": "0.11 eV, or 16% of the shifts' mean size"}, "clean_face's_top_atoms'_binding_energies_in_r²SCAN_eV": ["Al bonded to 5 O, 1.4 Å deep: 79.40", "Al bonded to 5 O, 3.2 Å deep: 79.84", "Al bonded to 6 O, 2.8 Å deep: 79.67", "Al bonded to 4 O, 3.0 Å deep: 79.31"], "structure": {"about": "In Å, with z along the outward normal. The atoms with lines are numbered, and the rest of the species and the slab's nearest atoms follow.", "cell_ang": [[10.363, 0.0, 0.0], [-0.074, 10.699, 0.0], [0.0, 0.0, 25.0]], "atoms": ["Si1 0.00 0.00 0.00", "N2 1.33 1.07 -0.67", "C3 -1.64 0.40 -0.75", "C4 -0.15 0.35 1.84", "N5 0.35 -1.72 -0.16", "C6 0.94 2.46 -0.29", "Al7 1.87 1.13 -2.74", "H -2.42 0.05 -0.06", "H -1.77 1.47 -0.87", "H -1.81 -0.07 -1.72", "H -0.61 1.32 2.03", "H 0.78 0.29 2.41", "H -0.83 -0.41 2.25", "C 2.60 0.74 0.04", "H 1.73 3.16 -0.57", "H 0.03 2.77 -0.80", "H 0.80 2.54 0.79", "H 3.38 1.42 -0.29", "H 2.93 -0.27 -0.21", "H 2.47 0.84 1.12", "C -0.82 -2.57 -0.43", "C 1.15 -2.32 0.92", "H -1.37 -2.21 -1.29", "H -1.50 -2.64 0.44", "H -0.48 -3.59 -0.65", "H 2.04 -1.73 1.12", "H 1.49 -3.31 0.60", "H 0.58 -2.43 1.84", "H 1.30 -2.40 -1.43", "O 2.97 -0.30 -2.86", "O 3.25 2.35 -2.34", "O 0.33 0.22 -3.33", "H 3.01 3.23 -1.99", "O 0.80 2.67 -3.38", "O -3.04 -0.73 -3.51", "O 2.94 1.49 -4.78", "O 2.83 5.04 -1.46", "H -3.00 3.48 -1.01", "O 4.45 -1.99 -0.98", "H -1.80 5.63 -2.42", "O -0.58 -2.55 -3.79", "O -2.18 2.09 -3.43", "H 5.22 -1.44 -0.92", "O 1.96 -2.85 -2.01", "Al -0.52 1.66 -3.96", "H 3.45 5.35 -0.80", "Al 3.53 -1.96 -2.46", "O -2.63 4.13 -1.60", "Al 3.87 -0.09 -4.48", "Al -3.43 0.88 -4.00", "Al 4.26 2.53 -3.88", "Al 0.38 -1.12 -4.50"]}, "run_times": ["the ground state of a slab in VASP, in PBEsol and then r²SCAN and then HSE06, with its answer to a field (138 atoms): 884 s on 16 vCPUs (AMD EPYC).", "a core hole of a slab in VASP, in PBEsol and then r²SCAN and then HSE06, 7 runs (138 atoms): 464 to 650 s each on 16 vCPUs (AMD EPYC, Intel Xeon)."]}